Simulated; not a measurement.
{"formula": "PrMgNi4", "space_group": "F-43m", "property": "magnetic ground state among collinear orders", "method": {"name": "r²SCAN", "program": "our DFT code", "known_error": "On metals of V to Ni other than oxides and halides in our tests, it told rightly whether a magnet has a net moment or is an antiferromagnet in 82 of 96, made strong magnets' net moments 14% too large on average, and gave moments to 13 of 22 that have no magnetic order. Its competing phases and elements may have used one too. Put on one zero, their energies agreed within 0.13 meV per atom in nine of ten, but about one magnetic run in fifty ended in another state."}, "notes": ["The moments are spins alone, and a site's is that within a sphere whose radius is about 0.4 of its atom's shortest bond.", "Moments that are too large can reverse the polarisation's sign, as they do in iron.", "Pr is calculated as trivalent, with its 4f electrons held in the core, so their moment and levels are left out. Its PAW file is pslibrary's, regenerated with an added f projector that was set by agreement with VASP.", "In our tests r²SCAN made most magnetic metals' net moments too large, a few by over half. A weak moment can be several times too large, and even a large one may not be real."], "caution": "Some of these results are doubtful; see the notes after them.", "structure": {"cell": {"a": 7.058}, "sites": [["Pr", "4a", 0, 0, 0], ["Mg", "4c", 0.25, 0.25, 0.25], ["Ni", "16e", 0.6231, 0.6231, 0.6231]], "relaxed_in": "r²SCAN", "starting_structure": "a calculated one from the Materials Project"}, "values": {"magnetic_order_without_4f_moments": "ferromagnetic", "kind_of_order_is_decided_in_this_method": false, "net_moment_without_4f_moments_μB_per_formula_unit": 0.68, "magnetisation_without_4f_moments_T": 0.09, "site_moments_without_4f_moments_μB": {"Pr": -0.04, "Ni": 0.23}, "spin_polarisation_at_fermi_level_percent_without_4f_moments": -51, "list_of_orders": [{"order": "parallel spins", "energy_meV_per_magnetic_atom": 0}, {"order": "no moments", "energy_meV_per_magnetic_atom": 7.2}]}, "ground_state": {"method": "r²SCAN", "program": "our DFT code", "energy_above_hull_meV_per_atom": 0}, "notes_on_the_results": {"notes": ["By their coarse meshes of k-points, the list's energies can be several meV off.", "The polarisation is averaged over about 0.1 eV, and is negative since it favours the minority spin.", "The magnetic order is undecided, since the lowest states are too close to rank with confidence. One of them has no moments, and the values are for another. DFT often gives a metal weak moments, outside its 4f shells, that the real one lacks, so this one's may not be real.", "This is the lowest state found from eight collinear starts. The list's distances and energies, per Ni, are from rougher runs with fewer k-points, on the structure relaxed from parallel spins. With the full k-points, and relaxed only where that promised a gain, the best other state lies 2.9 meV per Ni higher."]}}